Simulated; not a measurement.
{"formula": "Sr2FeMoO6", "space_group": "P2_1/c", "property": "relaxed structure and formation energy", "method": {"name": "r²SCAN+U (U = 2.5 eV on Fe and 2.7 eV on Mo)", "program": "dft", "known_error": "On oxides and halides with a U in our tests, it missed measured formation enthalpies by 0.03 eV per atom and volumes by 1% on average. Its competing phases and elements may have used any of our builds. Put on one zero, their energies agreed within 0.13 meV per atom in nine of ten, but about one magnetic run in fifty ended in another state."}, "notes": ["A learned potential took the relaxation's first steps, and DFT finished it. No distortion of lower symmetry was looked for, except any that an order of spins or orbitals brings, so the crystal may be unstable against one.", "The hull is built from a list of measured and predicted phases of these elements, in the same method. Most of those were relaxed by a learned potential and then loosely by DFT, which in a few left the potential's cell as it was.", "The energies of the metals with a U, and of O₂, F₂ and Cl₂, each have a shift that is fitted to measured formation enthalpies.", "A label such as O1 counts that element's sites, in the structure's order.", "The formation energy is relative to fcc Sr (ferromagnetic in r²SCAN, unlike the real metal; the moments lower that metal by about 8 meV per Sr atom), Fe's fitted energy, Mo's fitted energy and O₂'s fitted energy.", "The gap in r²SCAN+U may be too narrow, but a U on Mo or W can also open a gap in a crystal that is really a metal.", "r²SCAN+U can choose the wrong magnetic order, or give one to a crystal that really has none."], "caution": "Some of these results are doubtful; see the notes after them.", "structure": {"cell": {"a": 5.588, "b": 5.571, "c": 9.708, "beta": 125.25}, "sites": [["Sr", "4e", 0.25, 0.0108, 0.7507], ["Fe", "2a", 0, 0, 0], ["Mo", "2d", 0.5, 0, 0.5], ["O", "4e", 0.2212, 0.2226, 0.4786], ["O", "4e", 0.2448, 0.7311, 0.4763], ["O", "4e", 0.2951, 0.0046, 0.2512]], "relaxed_in": "r²SCAN+U (U = 2.5 eV on Fe and 2.7 eV on Mo)", "before_relaxation": {"source": "a calculated one from the Alexandria database", "space_group": "P2_1/c", "cell": {"a": 5.709, "b": 5.696, "c": 9.718, "beta": 125.76}, "sites": [["Sr", "4e", 0.2437, 0.0124, 0.7497], ["Fe", "2a", 0, 0, 0], ["Mo", "2d", 0.5, 0, 0.5], ["O", "4e", 0.2047, 0.2351, 0.4708], ["O", "4e", 0.2346, 0.7342, 0.4704], ["O", "4e", 0.3114, 0.004, 0.2573]]}}, "values": {"formation_energy_eV_per_atom": -2.558, "energy_above_hull_meV_per_atom": 0, "band_gap_eV": 0.18, "gap_is_direct": false, "least_direct_gap_eV": 0.34, "density_g_per_cm3": 5.69, "volume_Å3_per_atom": 12.34, "magnetic_order": "ferrimagnetic", "kind_of_order_is_decided_in_this_method": true, "net_moment_μB_per_formula_unit": 4.0, "dimensions_of_bonding": 3, "is_polar": false, "nearest_neighbours_Å": {"Mo–O": 1.91, "Fe–O": 1.99, "Sr–O": 2.55}, "neighbours": {"Sr": "12 O at 2.55 to 3.07 Å [SrO₁₂ cuboctahedron]", "Fe": "6 O (2 at 1.99, 2 at 2.01 and 2 at 2.06 Å) [FeO₆ octahedron]", "Mo": "6 O (2 at 1.91 and 4 at 1.99 Å) [MoO₆ octahedron]", "O1": "1 Mo at 1.91 Å, 1 Fe at 2.06 Å (Mo–O–Fe 167°) and 4 Sr at 2.61 to 3.04 Å", "O2": "1 Fe at 1.99 Å, 1 Mo at 1.99 Å (Fe–O–Mo 166°) and 4 Sr at 2.59 to 3.07 Å", "O3": "1 Mo at 1.99 Å, 1 Fe at 2.01 Å (Mo–O–Fe 166°) and 4 Sr at 2.55 to 3.04 Å"}, "shortest_distances_of_other_pairs_Å": {"Sr–Mo": 3.37, "Sr–Fe": 3.37, "Sr–Sr": 3.94, "Fe–Mo": 3.95}, "lowest_mixture_of_other_formulas": [{"formula": "Sr2Fe2O5", "space_group": "Pbcm", "share_of_atoms": 0.45, "formation_energy_eV_per_atom": -2.415, "structure_is_from": "the Materials Project"}, {"formula": "SrMoO4", "space_group": "I4_1/a", "share_of_atoms": 0.3, "formation_energy_eV_per_atom": -2.678, "structure_is_from": "the Materials Project"}, {"formula": "SrMoO3", "space_group": "P-1", "share_of_atoms": 0.25, "formation_energy_eV_per_atom": -2.637, "structure_is_from": "the Materials Project"}], "energy_above_that_mixture_meV_per_atom": -9}, "measured": ["Measured on Sr2FeMoO6 (double perovskite, P4/mmm): band gap 0 eV (metallic, no gap).", "Measured on Sr2FeMoO6 (double perovskite, P4/mmm): density 5.714 g/cm³.", "Measured on Sr2FeMoO6 (double perovskite, P4/mmm): density 5714 kg/m³.", "Measured on Sr2FeMoO6 (double perovskite, P4/mmm): density 5714 kg/m³, or 5.714 g/cm³.", "Measured on Sr2FeMoO6 (perovskite, Fe/Mo ordered): saturation moment per atom 0.4 μB (approximate, low temperature, extrapolated to full Fe/Mo order, neutron powder diffraction).", "Measured on Sr2FeMoO6 (double perovskite, I4/m): saturation moment per atom 0.35 μB (bulk, reduced by Fe/Mo anti-site disorder).", "Measured on Sr2FeMoO6 (orthorhombic): saturation moment per atom 0.36 μB.", "Measured on Sr2FeMoO6 (I4/mmm): volume 12.28 Å³/atom (diffraction)."], "notes_on_the_results": {"notes": ["Through its 12 O, Sr shares faces with 6 Sr, 4 Fe and 4 Mo, and corners with 12 Sr. Through its 6 O, Fe shares faces with 8 Sr, and corners with 6 Mo. Through its 6 O, Mo shares faces with 8 Sr, and corners with 6 Fe.", "Another structure of this formula, one from the Materials Project in space group P-1, lies 6 meV per atom above the crystal.", "The relaxed crystal is itself among the listed phases, one from our own calculations.", "Occupations of the d shells' natural orbitals, out of 1 for each spin, with U = 2.5 eV on Fe and 2.7 eV on Mo: Fe, majority 1.00 × 3, 0.99 × 2 and minority 0.24, 0.21, 0.15 × 2, 0.09; Mo, majority 0.92, 0.40, 0.39, 0.36, 0.35 and minority 0.39, 0.38, 0.31 × 2, 0.26.", "The electrons with a U may settle in several states, and this is the lowest that a search found in this cell.", "The band gap is indirect, from the zone-boundary point k = (0.5, 0, −1) to Γ. Both edges of the gap belong to the minority spin. The least direct gap within one spin lies at a point near k = (0.06, 0, 0.44). Here k is in the reciprocal axes of the conventional cell."]}, "run_times": {"relaxation_and_ground_state": ["The learned potential PET-OMat, first guess at the structure, which DFT may not use (20 atoms): 12 s on 4 vCPUs (AMD EPYC).", "r²SCAN+U single point, 5 runs (20 atoms): from 11 s (24 k-points, spin-polarised, light settings) to 40 s (36 k-points, spin-polarised) on 4 vCPUs (AMD EPYC), summing to 1.8 min.", "r²SCAN+U single point, 26 runs (spin-polarised): from 11 s (20 atoms, 72 k-points, light settings) to 78 s (40 atoms, 60 k-points, light settings) on 16 vCPUs (AMD EPYC), summing to 12 min.", "r²SCAN+U search for the lowest filling of the orbitals, 2 runs (20 atoms, 12 k-points, spin-polarised, light settings): 1.8 to 6.5 min each on 4 vCPUs (AMD EPYC).", "r²SCAN+U relaxation, 10 runs: from 23 s (20 atoms, 150 k-points, spin-polarised, 2 steps) to 7.5 min (40 atoms, 54 k-points, spin-polarised, 11 steps) on 16 vCPUs (AMD EPYC), summing to 26 min.", "r²SCAN+U single point (20 atoms, 36 k-points, spin-polarised): 2.0 min on 4 vCPUs (AMD EPYC).", "r²SCAN+U single point, 4 runs (spin-polarised, light settings): from 55 s (40 atoms, 54 k-points) to 3.4 min (20 atoms, 120 k-points) on 16 vCPUs (AMD EPYC), summing to 7.9 min.", "r²SCAN+U single point with band energies, 3 runs (20 atoms, 150 k-points, spin-polarised): from 17 s (bands at 35 k-points) to 36 s (bands at 165 k-points) on 16 vCPUs (AMD EPYC), summing to 72 s.", "Together these used 14 vCPU-hours."]}}